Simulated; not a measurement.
{"formula": "Cs2SnTe3", "space_group": "P-1", "property": "orbital make-up of the electronic states", "method": {"name": "r²SCAN+rVV10, with Löwdin's projections of the states", "program": "our DFT code", "known_error": "In our tests on 61 crystals, our DFT code and VASP agreed within 0.05 eV on a centre and 1 point on a share nine times in ten, but another choice of orbitals often changes a share by 10 to 60% of itself, and typically moves a centre by 0.1 eV, or by 0.3 for an early metal's d and 0.7 for a metal's p."}, "notes": ["Our DFT code projects the states on free atoms' orbitals, made orthogonal by Löwdin's method, and our own script averages over energy, so counts and shares are approximate.", "A shell's centre is the mean energy of the middle 80% of its filled states, over all its element's atoms, and its marks are the means around their 10% and 90% points. Its count includes its share of the bonds, so a formally empty shell has one too.", "Energies are from the valence-band top, and states are counted down to −17 eV. A shell may have gaps between its marks, so its centre is a mean and needn't be a level. Weight in a distant band can pull a mark far out, and the centre too.", "The shares of the highest filled and the lowest empty state are means over any states that are degenerate with them. Those within 0.3 eV can differ, since a flatter band nearby can outweigh that state.", "The rest of the states lies in shells that aren't named, such as most elements' outer s, or in no orbital, as between the atoms. Most metals' empty p shells aren't projected on, so their neighbours' counts and shares take in part of that weight.", "The empty d shell of Cs isn't projected on, so the other atoms' shares take in part of that weight.", "These states are calculated without spin–orbit coupling, which would split Cs 5p, Sn 5p and Te 5p.", "The remaining notes are on the crystal's structure and ground state.", "The gap in r²SCAN+rVV10 is typically 20 to 30% too narrow, by our tests.", "With spin–orbit coupling a gap in r²SCAN+rVV10 is usually too narrow, so it needn't be nearer the real one than the gap without."], "structure": {"cell": {"a": 7.851, "b": 8.435, "c": 9.988, "alpha": 72.41, "beta": 71.1, "gamma": 65.78}, "sites": [["Cs", "2i", 0.0892, 0.1891, 0.1261], ["Cs", "2i", 0.358, 0.5357, 0.322], ["Sn", "2i", 0.3664, 0.0563, 0.6892], ["Te", "2i", 0.1482, 0.3911, 0.7224], ["Te", "2i", 0.268, 0.9517, 0.4863], ["Te", "2i", 0.3929, 0.7979, 0.9275]], "relaxed_in": "r²SCAN+rVV10", "starting_structure": "a calculated one from the Open Quantum Materials Database"}, "values": {"filled_shells": {"Cs 5p": {"electrons_per_atom": 6.0, "centre_eV": -8.05, "lower_mark_eV": -8.2, "upper_mark_eV": -7.9}, "Sn 5s": {"electrons_per_atom": 1.3, "centre_eV": -7.52, "lower_mark_eV": -11.4, "upper_mark_eV": -5.7}, "Sn 5p": {"electrons_per_atom": 2.3, "centre_eV": null, "lower_mark_eV": null, "upper_mark_eV": -1.7}, "Te 5s": {"electrons_per_atom": 1.8, "centre_eV": -9.89, "lower_mark_eV": -11.1, "upper_mark_eV": -6.3}, "Te 5p": {"electrons_per_atom": 4.7, "centre_eV": -1.11, "lower_mark_eV": -3.7, "upper_mark_eV": -0.2}}, "shares_within_0.3_eV_of_the_valence_band_top_percent": {"Te 5p": 96, "the rest": 3}, "shares_within_0.3_eV_of_the_conduction_band_bottom_percent": {"Te 5p": 56, "Sn 5s": 26, "Sn 5p": 7, "Te 5s": 1, "the rest": 10}, "shares_of_the_highest_filled_state_percent": {"Te 5p": 97, "Sn 5p": 1, "the rest": 2}, "shares_of_the_lowest_empty_state_percent": {"Te 5p": 49, "Sn 5s": 26, "Sn 5p": 10, "Te 5s": 1, "the rest": 15}}, "ground_state": {"method": "r²SCAN+rVV10", "program": "our DFT code", "energy_above_hull_meV_per_atom": 5, "magnetic_order": "none"}, "notes_on_the_results": {"notes": ["Part of Sn 5p lies far down, among the s bands, which pull its lower mark down to −10.1 eV, and can pull its centre too, which comes out at −3.86 eV, so neither is given as a value.", "The highest energy at which Cs 5p holds most of the states is −7.84 eV, and the next band begins 1.40 eV above that."]}, "run_times": {"this_property": ["Our DFT code, r²SCAN+rVV10 single point with density of states (12 atoms, 48 k-points, 384-point k-mesh for the density of states): 99 s on 16 vCPUs (Intel Xeon)."]}}